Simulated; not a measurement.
{"formula": "Sr3Ru(CN)3", "space_group": "P6_3/m", "property": "surface energy and work function", "of": {"face": "(0 0 0 1)", "termination": "Sr3RuC3N3, with Sr3RuC3N3 at 2.71 Å beneath it as cut"}, "method": {"name": "r²SCAN on a slab", "program": "dft", "known_error": "In our r²SCAN tests, work functions were 0.2 eV too low on average and up to 0.7 (37 faces of 16 crystals), and five elements' mean surface energies within 21% of measurement; compounds' are untested."}, "notes": ["The surface stress is rough: in our test on one face of a metal, it went from 0.8 to 1.9 N/m with the mesh and the thickness.", "The cut breaks 8.7 Sr–C (2.79 Å) and 8.7 Sr–N (2.79 Å) bonds per nm², for the two new faces together.", "The slab is bare and stoichiometric. A learned potential (PET-OMat) chose its cut and starting positions, from which r²SCAN relaxed it. A reconstruction may have been missed, and no other thickness was tried.", "The remaining notes are on the crystal's structure and ground state.", "Without a U, r²SCAN can turn an insulating salt or complex with moments into a metal.", "r²SCAN can give a metal moments that are too large, or that the real one lacks, and can choose the wrong order."], "caution": "Some of these results are doubtful; see the notes after them.", "structure": {"cell": {"a": 8.905, "c": 5.43}, "sites": [["Sr", "6h", 0.3666, 0.0682, 0.25], ["Ru", "2c", "1/3", "2/3", 0.25], ["C", "6h", 0.1415, 0.7038, 0.25], ["N", "6h", 0.0266, 0.7426, 0.25]], "relaxed_in": "r²SCAN", "starting_structure": "a guess, made by putting other elements into another crystal's structure, and relaxing or resizing it with learned potentials", "slab": {"atoms": 40, "thickness_A": 10.9, "surface_cell": {"a": 8.9, "b": 8.9, "gamma": 120.0}}}, "values": {"surface_energy_J_per_m2": 0.54, "work_function_eV": null, "tensile_surface_stress_averaged_over_directions_N_per_m": 0.5, "outer_atoms_move_out_from_slab_middle_A": {"Sr": -0.17, "Ru": -0.02, "C": 0.07, "N": 0.14}}, "ground_state": {"method": "r²SCAN", "program": "dft", "energy_above_hull_meV_per_atom": 0, "magnetic_order": "ferromagnetic", "kind_of_order_is_decided_in_this_method": false}, "notes_on_the_results": {"notes": ["The crystal has next to no gap, but the slab has one of 0.36 eV, and its Fermi level is taken at the middle of that. So its levels are unreliable, and aren't given as values.", "The slab loses the crystal's weak moments, of up to 0.10 μB, so its energy is counted from the crystal without them. A run can lose moments even where they would lower its energy, so a slab with moments may be lower.", "The remaining notes are on the crystal's structure and ground state.", "The magnetic order is undecided, since a rougher run with opposed spins, which are slight within the atomic spheres, ended near or below parallel spins and wasn't followed up."]}, "run_times": {"this_property": ["The learned potential PET-OMat, first guess at the structure, which DFT may not use (20 atoms): 6 s on 4 vCPUs (Intel Xeon).", "The learned potential PET-OMat, screening and relaxations of candidate slabs, 4 runs: from 3.4 min (at most 96 atoms, 1 face) to 10 min (at most 96 atoms, 10 faces) on 16 vCPUs (AMD EPYC), summing to 25 min.", "r²SCAN relaxation in a fixed cell, 4 runs (spin-polarised, cell with vacuum): from 92 s (40 atoms, 25 k-points, 10 steps) to 3.7 min (60 atoms, 21 k-points, 8 steps) on 16 vCPUs (Intel Xeon), summing to 11 min.", "r²SCAN single point, 7 runs: from 21 s (20 atoms, 588 k-points) to 6.6 min (40 atoms, 70 k-points, spin-polarised, cell with vacuum) on 16 vCPUs (Intel Xeon), summing to 20 min.", "r²SCAN single point with band energies (40 atoms, 49 k-points, bands at 8 k-points, cell with vacuum): 25 s on 16 vCPUs (Intel Xeon).", "Together these used 15 vCPU-hours.", "These runs were for 3 cuts of its faces together."]}}